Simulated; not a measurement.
{"material": "amorphous SiO₂/largely crystalline HfO₂ with an oxide layer of 75% P and 25% Al", "family": "dipole layers between amorphous silica and largely crystalline hafnia", "design": {"dopant": "P", "codopant": "Al", "share": 25}, "added_cations_1e14_per_cm2": {"Al": 1.81, "P": 5.44}, "method": "Learned potentials made this structure. NEP89 quenched the two films, and PET-MAD relaxed them, and then, with every mass set to 25 u, melted the middle of the stack at 5000 K, held it at 3200 K for 4.5 ps, cooled it to 1400 K in 9 ps and then to 100 K, and relaxed it. r²SCAN at 500 eV (PAW, Γ point, dipole correction) then relaxed it for up to 12 steps, towards 0.12 eV/Å. Atoms tagged 0 stayed where the potentials put them, and those tagged 2 moved as one body. The undoped stacks' and crystalline oxides' values were calculated beforehand in the DFT code, with the same PAW files. A threshold shift is the vacuum step of a blank, which is the same stack with a layer of HfO₂, less this stack's. In trials with P alone, no chain of bonds joined the silica to the hafnia in 3 of 16 cells. The shift of such a cell is that of two separate faces with the oxide between them, and not of a bonded gate stack.", "check_against_measurements": "This method missed its check: for six elements, differences between mean shifts were 0.32 V off, where 0.25 was allowed and predicting no change gives 0.44. That supports a large change's direction, and not its size. The other quantities are unchecked. Measured with Al alone, in other stacks: +40 mV for each 10¹⁴/cm² (Suarez-Segovia et al., IEEE Electron Device Letters), and +0.12 V for 0.56 nm of its oxide (Zheng et al., IEEE Transactions on Electron Devices, 2022). No measured shift was compared for P.", "limits": "There is no silicon channel, gate metal or fixed charge, and the layer was put at the interface by hand. The potentials have no explicit long-range electrostatics. PET-MAD's energies favour large dipoles more than r²SCAN's do, so it probably exaggerates differences between layers. The slab's free faces can set its gap. The melt's height is fixed by an assumed volume for each oxide, which the added thickness mostly repeats.", "note": "This is one small glass. Its step scatters from glass to glass by 0.6 to 1.2 V, depending on the layer, so only the mean of many is a prediction. A state's shares are as the DFT code divides it among the atoms, and another division would give other shares.", "zero_of_the_shifts": "The blank only adds HfO₂ to HfO₂, which should shift nothing, yet its vacuum step lies 0.26 ± 0.05 V from that of the stack with no layer, for an unknown cause. So the zero of these shifts is unsure by about that much, and those from the blank were mostly more negative than the measured ones.", "threshold_shift_of_all_cells_V": {"mean": -0.291, "standard_error": 0.093, "cells": 126, "mean_from_the_stack_with_no_layer": -0.027}, "r2SCAN": {"vacuum_step_hafnia_less_silica_eV": -1.292, "slab_gap_eV": 4.391, "highest_filled_state_shares": {"Si": 0.0, "O": 0.95, "Hf": 0.04, "P": 0.0, "Al": 0.0}, "lowest_empty_state_shares": {"Si": 0.0, "O": 0.39, "Hf": 0.6, "P": 0.0, "Al": 0.0}, "threshold_shift_V": -1.013, "largest_force_left_eV_per_angstrom": 2.289, "dopants": {"Al": {"effective_coordination_number": 3.98, "oxygen_bond_angstrom": 1.765, "share_of_its_oxygens_on_Si": 0.25, "share_of_its_oxygens_on_Hf": 0.38}, "P": {"effective_coordination_number": 3.91, "oxygen_bond_angstrom": 1.54, "share_of_its_oxygens_on_Si": 0.39, "share_of_its_oxygens_on_Hf": 0.35}}, "Si_O_Si_bridges": 42, "oxygens_on_one_Si": 12, "O_O_bonds": 0}, "structure_from_the_learned_potentials": {"cell_angstrom": [10.5, 10.5, 30.0], "elements": "Si O Si Si Si O O Si O O Si O O O O O Si O Si O O O O Si O Si Si O O O O Si O O O Si Si Si O O O Si Si Si Si O Si O O O O O O Si O O Si O O O O O O O O O Si O O Si O O Hf Hf O O O O Hf O Hf O O O O O O O Hf O O O O Hf Hf O O O Hf Hf O O Hf Hf O O O Hf O O O O O O O Hf Hf O Hf O O O O O O O O Hf O Hf O Hf Hf O O Hf O Hf O Hf O Hf Hf O P Al O P P O O O P O O O O O O O O O P O O Al O O O P", "tags": "00010100000110000111010101100011010000111011011010101100001101001110101121222121112211121121222212212221221122112221221111221112121121122122111111111111111111111111111111", "positions_angstrom": [[4.517, 4.554, 6.232], [3.075, 4.313, 6.926], [4.161, 9.939, 6.249], [6.035, 7.353, 10.905], [8.043, 7.101, 6.315], [3.766, 0.463, 10.39], [4.951, 3.144, 5.576], [3.866, 0.668, 8.73], [1.1, 3.578, 8.592], [8.564, 9.489, 8.681], [5.426, 1.963, 6.593], [8.177, 0.408, 10.85], [8.985, 2.413, 12.523], [9.339, 2.092, 8.32], [1.422, 2.11, 6.485], [8.844, 5.83, 5.718], [1.598, 0.598, 7.066], [4.722, 7.985, 11.578], [2.568, 0.185, 11.531], [6.883, 8.603, 10.394], [9.036, 8.365, 6.377], [2.068, 4.62, 12.921], [6.899, 2.22, 7.158], [7.54, 8.102, 15.881], [2.257, 0.732, 8.544], [3.504, 5.263, 13.293], [8.261, 9.403, 10.226], [7.51, 6.721, 7.813], [4.508, 1.939, 7.947], [8.569, 0.456, 6.424], [1.208, 9.854, 11.043], [0.031, 9.247, 11.988], [5.689, 4.797, 7.339], [0.487, 6.063, 14.68], [2.621, 10.382, 6.03], [6.006, 6.187, 8.111], [9.541, 4.578, 6.434], [8.461, 1.982, 6.939], [5.758, 6.282, 9.713], [3.097, 6.822, 13.187], [9.426, 8.597, 11.001], [9.264, 9.726, 7.214], [0.605, 4.697, 13.731], [10.347, 7.565, 14.579], [1.624, 3.633, 7.039], [2.106, 1.448, 12.398], [8.608, 0.884, 12.338], [5.227, 0.574, 5.778], [6.781, 6.606, 12.154], [0.638, 4.596, 6.175], [0.556, 3.231, 14.384], [5.017, 7.252, 7.391], [9.849, 10.478, 12.824], [3.819, 8.211, 12.883], [9.304, 4.631, 8.068], [4.519, 5.859, 5.241], [5.155, 7.275, 5.764], [0.322, 10.137, 7.258], [0.368, 8.733, 15.652], [5.08, 0.209, 13.852], [6.736, 7.377, 5.38], [8.764, 7.529, 14.986], [4.384, 8.617, 5.343], [4.37, 9.854, 7.889], [0.303, 8.114, 13.118], [9.637, 3.713, 10.456], [8.926, 3.874, 11.881], [8.979, 3.137, 5.917], [4.405, 8.442, 14.43], [10.008, 3.449, 8.953], [3.04, 9.553, 12.613], [9.828, 4.899, 12.727], [3.894, 2.874, 23.238], [2.088, 6.756, 20.547], [9.137, 1.463, 22.753], [3.896, 1.502, 24.713], [2.146, 3.992, 22.936], [4.705, 4.989, 20.037], [0.395, 2.877, 23.234], [7.783, 8.958, 17.178], [5.532, 1.172, 20.549], [0.365, 2.65, 21.148], [5.642, 1.463, 22.752], [3.891, 6.761, 24.684], [3.938, 2.545, 21.206], [0.382, 7.952, 21.09], [6.013, 0.039, 18.727], [2.149, 9.248, 22.924], [5.666, 6.513, 20.682], [7.586, 2.62, 20.827], [7.394, 4.322, 24.757], [2.188, 5.172, 19.261], [3.89, 4.319, 24.759], [0.397, 8.132, 23.205], [5.642, 5.47, 24.322], [9.142, 3.989, 22.942], [7.422, 0.064, 20.82], [3.9, 9.558, 24.743], [9.147, 0.207, 24.33], [0.354, 9.086, 19.246], [5.642, 3.99, 22.947], [0.396, 4.322, 24.751], [7.397, 8.128, 23.209], [3.757, 4.027, 18.586], [0.393, 6.762, 24.676], [5.64, 6.717, 22.73], [9.396, 4.951, 19.016], [9.147, 6.449, 20.591], [5.651, 9.246, 22.928], [2.146, 6.721, 22.726], [3.924, 7.553, 21.066], [7.574, 2.164, 17.606], [7.391, 1.504, 24.714], [0.398, 9.559, 24.743], [0.396, 1.503, 24.704], [9.17, 1.185, 20.664], [3.898, 8.129, 23.206], [7.391, 6.762, 24.685], [7.755, 3.802, 19.136], [3.86, 0.112, 20.438], [0.395, 5.421, 20.969], [2.43, 4.084, 16.752], [9.138, 6.718, 22.727], [7.401, 9.558, 24.748], [7.419, 5.31, 20.557], [1.894, 7.958, 19.016], [0.574, 0.158, 20.506], [2.146, 5.47, 24.315], [6.444, 6.916, 16.254], [7.391, 2.875, 23.24], [9.626, 2.43, 18.918], [7.433, 9.124, 19.231], [9.144, 5.469, 24.317], [9.201, 7.876, 19.155], [7.347, 7.883, 21.001], [5.649, 0.207, 24.332], [2.15, 1.465, 22.751], [0.595, 3.935, 19.601], [9.146, 9.247, 22.925], [2.149, 0.208, 24.329], [9.045, 10.46, 18.894], [2.355, 1.327, 20.676], [5.76, 1.418, 17.242], [4.494, 5.799, 17.463], [0.501, 10.243, 16.088], [1.658, 1.891, 14.031], [2.214, 2.615, 19.115], [6.46, 5.165, 12.738], [5.929, 6.231, 17.545], [7.344, 4.313, 11.727], [4.607, 3.143, 16.688], [6.815, 5.012, 17.807], [3.447, 3.606, 15.746], [4.89, 10.151, 16.291], [6.81, 5.004, 14.141], [7.364, 0.625, 13.318], [4.887, 5.03, 12.397], [6.122, 7.282, 18.719], [9.655, 0.526, 16.166], [5.641, 2.497, 12.953], [1.024, 10.183, 17.518], [1.359, 0.442, 15.054], [5.255, 9.607, 14.945], [3.13, 2.423, 14.857], [3.897, 4.787, 14.817], [9.067, 1.245, 17.66], [5.304, 2.514, 18.966], [6.419, 1.696, 15.301], [6.7, 9.076, 14.838], [6.14, 1.452, 13.831]]}, "structure_after_r2SCAN": {"cell_angstrom": [10.5, 10.5, 30.0], "elements": "Si O Si Si Si O O Si O O Si O O O O O Si O Si O O O O Si O Si Si O O O O Si O O O Si Si Si O O O Si Si Si Si O Si O O O O O O Si O O Si O O O O O O O O O Si O O Si O O Hf Hf O O O O Hf O Hf O O O O O O O Hf O O O O Hf Hf O O O Hf Hf O O Hf Hf O O O Hf O O O O O O O Hf Hf O Hf O O O O O O O O Hf O Hf O Hf Hf O O Hf O Hf O Hf O Hf Hf O P Al O P P O O O P O O O O O O O O O P O O Al O O O P", "tags": "00010100000110000111010101100011010000111011011010101100001101001110101121222121112211121121222212212221221122112221221111221112121121122122111111111111111111111111111111", "positions_angstrom": [[4.517, 4.554, 6.232], [3.075, 4.313, 6.926], [4.161, 9.939, 6.249], [6.593, 7.028, 10.967], [8.043, 7.101, 6.315], [4.0, 0.381, 10.35], [4.951, 3.144, 5.576], [3.866, 0.668, 8.73], [1.1, 3.578, 8.592], [8.564, 9.489, 8.681], [5.426, 1.963, 6.593], [8.781, 0.148, 10.882], [10.015, 1.964, 12.4], [9.339, 2.092, 8.32], [1.422, 2.11, 6.485], [8.844, 5.83, 5.718], [1.598, 0.598, 7.066], [5.677, 7.597, 12.159], [3.121, -0.074, 11.691], [7.443, 8.296, 10.541], [9.036, 8.365, 6.377], [2.868, 4.318, 13.138], [6.899, 2.22, 7.158], [8.438, 7.88, 16.008], [2.257, 0.732, 8.544], [4.267, 4.994, 13.586], [8.74, 9.167, 10.228], [7.51, 6.721, 7.813], [4.508, 1.939, 7.947], [8.569, 0.456, 6.424], [1.75, 9.627, 11.257], [0.528, 8.865, 11.986], [5.689, 4.797, 7.339], [1.204, 5.723, 14.754], [2.621, 10.382, 6.03], [6.006, 6.187, 8.111], [9.541, 4.578, 6.434], [8.461, 1.982, 6.939], [5.83, 6.286, 9.725], [3.846, 6.565, 13.574], [10.055, 8.369, 10.77], [9.264, 9.726, 7.214], [1.375, 4.335, 13.87], [11.111, 7.225, 14.557], [1.624, 3.633, 7.039], [2.802, 1.174, 12.628], [9.234, 0.564, 12.366], [5.227, 0.574, 5.778], [7.582, 5.911, 11.664], [0.638, 4.596, 6.175], [1.333, 2.906, 14.597], [5.017, 7.252, 7.391], [10.201, 9.907, 12.952], [4.55, 7.967, 13.224], [9.304, 4.631, 8.068], [4.519, 5.859, 5.241], [5.155, 7.275, 5.764], [0.322, 10.137, 7.258], [1.299, 8.335, 15.566], [5.796, 0.056, 14.248], [6.736, 7.377, 5.38], [9.555, 7.331, 14.984], [4.384, 8.617, 5.343], [4.37, 9.854, 7.889], [0.896, 7.658, 13.01], [9.72, 3.715, 10.472], [9.602, 3.494, 12.064], [8.979, 3.137, 5.917], [5.029, 8.346, 14.786], [10.008, 3.449, 8.953], [3.819, 9.238, 12.604], [10.635, 4.466, 12.81], [5.26, 2.483, 23.439], [3.427, 6.406, 20.76], [10.503, 1.072, 22.954], [5.262, 1.11, 24.913], [3.512, 3.6, 23.137], [6.033, 4.642, 20.264], [1.761, 2.486, 23.434], [8.862, 8.672, 17.304], [6.883, 0.836, 20.767], [1.702, 2.266, 21.34], [7.008, 1.072, 22.953], [5.257, 6.37, 24.884], [5.294, 2.178, 21.397], [1.698, 7.582, 21.268], [7.344, -0.253, 18.946], [3.515, 8.857, 23.125], [7.001, 6.152, 20.902], [8.926, 2.25, 21.0], [8.76, 3.931, 24.958], [3.52, 4.789, 19.565], [5.256, 3.928, 24.959], [1.763, 7.74, 23.405], [7.008, 5.078, 24.523], [10.508, 3.598, 23.142], [8.771, -0.315, 21.023], [5.266, 9.166, 24.943], [10.513, -0.184, 24.531], [1.678, 8.69, 19.382], [7.008, 3.598, 23.147], [1.762, 3.931, 24.952], [8.763, 7.737, 23.409], [5.04, 3.664, 18.845], [1.759, 6.37, 24.877], [7.006, 6.325, 22.931], [10.704, 4.587, 19.21], [10.476, 6.09, 20.768], [7.017, 8.855, 23.128], [3.512, 6.33, 22.927], [5.266, 7.203, 21.286], [8.824, 1.845, 17.782], [8.757, 1.112, 24.914], [1.764, 9.168, 24.943], [1.762, 1.112, 24.904], [10.512, 0.811, 20.847], [5.264, 7.738, 23.407], [8.757, 6.371, 24.886], [9.05, 3.464, 19.315], [5.229, -0.249, 20.638], [1.699, 5.049, 21.165], [3.5, 3.793, 17.163], [10.504, 6.327, 22.928], [8.767, 9.167, 24.948], [8.742, 4.948, 20.743], [3.237, 7.587, 19.214], [1.928, -0.215, 20.61], [3.512, 5.078, 24.516], [7.462, 6.649, 16.48], [8.757, 2.484, 23.44], [10.921, 2.057, 19.094], [8.741, 8.771, 19.408], [10.51, 5.078, 24.518], [10.506, 7.516, 19.296], [8.704, 7.513, 21.19], [7.015, -0.184, 24.532], [3.516, 1.074, 22.952], [1.907, 3.565, 19.797], [10.512, 8.855, 23.126], [3.515, -0.184, 24.529], [10.338, 10.095, 19.061], [3.701, 0.934, 20.882], [6.972, 1.106, 17.5], [5.718, 5.395, 17.73], [1.539, 9.775, 16.138], [2.483, 1.597, 14.281], [3.539, 2.218, 19.34], [7.134, 4.937, 12.862], [7.135, 5.89, 17.774], [7.997, 3.655, 12.436], [5.636, 2.74, 16.848], [8.107, 4.723, 17.97], [4.378, 3.269, 16.055], [5.825, 9.914, 16.669], [7.408, 5.387, 14.231], [7.833, 0.664, 13.156], [5.565, 4.762, 12.571], [7.363, 6.932, 18.946], [10.767, 0.135, 16.352], [6.069, 2.509, 13.789], [2.175, 9.56, 17.502], [2.35, 0.006, 15.092], [6.026, 9.406, 15.276], [3.857, 2.115, 15.24], [4.698, 4.459, 15.075], [10.286, 0.898, 17.855], [6.641, 2.234, 19.172], [7.579, 1.251, 15.542], [7.442, 8.821, 15.045], [6.834, 1.304, 14.195]]}, "run_times": ["melt and quench of 2 cells with the learned potential PET-MAD, 64 runs (170 atoms): 2,314 to 6,516 s each on 4 vCPUs (AMD EPYC, Intel Xeon).", "r²SCAN relaxation, 128 runs (170 atoms): 113 to 1,440 s each on 16 vCPUs (AMD EPYC, Intel Xeon).", "HSE06 single point, 3 runs (170 atoms): 576 to 967 s each on 16 vCPUs (AMD EPYC, Intel Xeon)."]}